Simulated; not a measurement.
{"material": "amorphous SiO₂/largely crystalline HfO₂ with an oxide layer of 50% Ti and 50% U", "family": "dipole layers between amorphous silica and largely crystalline hafnia", "design": {"dopant": "U", "codopant": "Ti", "share": 50}, "added_cations_1e14_per_cm2": {"Ti": 3.63, "U": 3.63}, "method": "Learned potentials made this structure. NEP89 quenched the two films, and PET-MAD relaxed them, and then, with every mass set to 25 u, melted the middle of the stack at 5000 K, held it at 3200 K for 4.5 ps, cooled it to 1400 K in 9 ps and then to 100 K, and relaxed it. r²SCAN at 500 eV (PAW, Γ point, dipole correction) then relaxed it for up to 12 steps, towards 0.12 eV/Å. Atoms tagged 0 stayed where the potentials put them, and those tagged 2 moved as one body. The undoped stacks' and crystalline oxides' values were calculated beforehand in the DFT code, with the same PAW files. A threshold shift is the vacuum step of a blank, which is the same stack with a layer of HfO₂, less this stack's.", "check_against_measurements": "This method missed its check: for six elements, differences between mean shifts were 0.32 V off, where 0.25 was allowed and predicting no change gives 0.44. That supports a large change's direction, and not its size. The other quantities are unchecked. Measured with Ti alone, in other stacks: about +0.25 V for 1 nm of its oxide (Maeng et al., Applied Physics Letters 96, 082905, 2010). No measured shift was compared for U.", "limits": "There is no silicon channel, gate metal or fixed charge, and the layer was put at the interface by hand. The potentials have no explicit long-range electrostatics. PET-MAD's energies favour large dipoles more than r²SCAN's do, so it probably exaggerates differences between layers. The slab's free faces can set its gap. The melt's height is fixed by an assumed volume for each oxide, which the added thickness mostly repeats.", "note": "This is one small glass. Its step scatters from glass to glass by 0.6 to 1.2 V, depending on the layer, so only the mean of many is a prediction. A state's shares are as the DFT code divides it among the atoms, and another division would give other shares.", "zero_of_the_shifts": "The blank only adds HfO₂ to HfO₂, which should shift nothing, yet its vacuum step lies 0.26 ± 0.05 V from that of the stack with no layer, for an unknown cause. So the zero of these shifts is unsure by about that much, and those from the blank were mostly more negative than the measured ones. This layer's mean shift is negative from the blank and positive from the stack with no layer, so the calculation doesn't show which way it moves a threshold.", "threshold_shift_of_all_cells_V": {"mean": -0.193, "standard_error": 0.068, "cells": 116, "mean_from_the_stack_with_no_layer": 0.072}, "r2SCAN": {"vacuum_step_hafnia_less_silica_eV": -1.653, "slab_gap_eV": 1.941, "highest_filled_state_shares": {"O": 0.87, "Si": 0.02, "Hf": 0.0, "Ti": 0.01, "U": 0.1}, "lowest_empty_state_shares": {"O": 0.09, "Si": 0.0, "Hf": 0.0, "Ti": 0.0, "U": 0.91}, "threshold_shift_V": -0.176, "largest_force_left_eV_per_angstrom": 0.108, "dopants": {"Ti": {"effective_coordination_number": 4.2, "oxygen_bond_angstrom": 1.865, "share_of_its_oxygens_on_Si": 0.53, "share_of_its_oxygens_on_Hf": 0.41}, "U": {"effective_coordination_number": 3.76, "oxygen_bond_angstrom": 1.951, "share_of_its_oxygens_on_Si": 0.25, "share_of_its_oxygens_on_Hf": 0.38}}, "Si_O_Si_bridges": 41, "oxygens_on_one_Si": 14, "O_O_bonds": 0}, "structure_from_the_learned_potentials": {"cell_angstrom": [10.5, 10.5, 29.0], "elements": "O O Si O O Si O O O O Si Si O Si O O Si Si Si O Si O O O Si Si O O O O Si Si O O O O Si O O O O O Si O Si Si O Si O O O O Si O O O O O O O O Si O Si Si Si O O Si O O O O O Hf O O O O O O Hf Hf Hf Hf O Hf Hf O O O O O O O Hf O Hf O O O O O O Hf O Hf Hf O O Hf O Hf O O O O O Hf Hf Hf O O Hf O O O Hf O O O Hf Hf O O Hf O O O O Hf Hf O O Ti Ti O O O O O Ti O O O Ti O U O O O U O U U O O O O O O O", "tags": "1001110011011110011100101001010001101000000101000011000101100111111101012112212121111221111122222121122112221122212211111111222211122122121122221111111111111111111111111111", "positions_angstrom": [[0.09, 5.915, 10.622], [4.109, 6.675, 7.194], [1.584, 4.051, 7.717], [5.327, 4.505, 17.628], [6.909, 5.556, 11.016], [1.062, 4.616, 10.644], [2.352, 7.379, 5.441], [8.678, 5.124, 7.334], [3.858, 1.157, 10.415], [8.718, 3.489, 9.423], [1.629, 8.667, 6.162], [7.501, 6.686, 12.03], [4.1, 8.661, 11.967], [1.428, 8.898, 9.299], [4.67, 0.671, 13.028], [1.655, 8.47, 7.788], [7.398, 9.168, 8.25], [3.951, 8.172, 10.444], [8.188, 10.352, 11.253], [4.632, 4.286, 10.898], [3.836, 0.393, 6.019], [2.869, 3.189, 7.249], [3.958, 6.437, 16.257], [0.127, 3.354, 7.553], [7.44, 8.21, 15.842], [7.943, 5.652, 5.97], [7.91, 9.407, 5.15], [10.479, 8.56, 9.894], [6.96, 10.434, 7.33], [2.359, 7.947, 10.244], [5.672, 6.67, 7.614], [6.789, 10.482, 5.709], [5.194, 10.15, 5.469], [1.927, 10.442, 9.285], [0.12, 10.233, 17.497], [5.534, 3.272, 6.376], [10.253, 7.439, 11.069], [0.074, 8.82, 5.674], [6.182, 8.06, 8.31], [6.534, 6.389, 6.283], [7.602, 4.289, 5.098], [2.514, 9.981, 5.767], [3.943, 3.288, 6.02], [4.339, 9.342, 9.408], [9.007, 8.393, 5.876], [3.455, 1.015, 12.009], [3.984, 0.674, 7.625], [2.973, 6.073, 6.188], [8.116, 2.613, 7.001], [3.692, 1.853, 5.265], [9.021, 8.414, 15.475], [1.848, 4.433, 9.258], [9.042, 3.619, 7.849], [3.614, 4.779, 5.366], [7.008, 1.477, 5.065], [4.656, 6.78, 10.236], [8.846, 6.849, 5.323], [6.305, 7.663, 12.407], [8.178, 5.964, 13.304], [8.65, 8.45, 7.474], [5.913, 5.393, 8.582], [3.538, 0.229, 9.128], [8.774, 1.304, 10.809], [9.221, 2.851, 10.845], [3.542, 4.163, 12.128], [5.54, 5.438, 10.182], [0.319, 3.193, 10.883], [6.767, 10.221, 12.027], [7.038, 2.917, 5.835], [7.852, 9.663, 9.753], [1.665, 5.462, 6.939], [3.22, 2.583, 12.42], [0.403, 6.159, 23.929], [0.62, 7.897, 12.382], [1.922, 4.378, 19.768], [8.043, 7.9, 21.92], [5.323, 0.905, 22.115], [1.576, 6.37, 20.112], [8.088, 2.649, 23.874], [3.633, 9.724, 20.169], [0.398, 2.659, 23.934], [5.334, 4.481, 19.546], [3.245, 7.77, 19.624], [6.928, 4.785, 16.544], [6.89, 7.875, 18.881], [0.396, 9.662, 23.935], [6.796, 4.4, 23.502], [0.044, 7.766, 19.831], [0.195, 2.232, 17.306], [0.598, 6.154, 16.611], [6.717, 2.67, 16.266], [4.967, 7.809, 18.661], [8.044, 4.398, 21.916], [8.088, 9.645, 23.88], [5.323, 4.405, 22.112], [1.545, 7.91, 23.506], [0.073, 0.907, 22.118], [3.396, 1.058, 19.28], [2.793, 7.916, 21.919], [6.927, 5.837, 19.516], [0.064, 4.341, 19.01], [8.043, 0.897, 21.922], [5.323, 7.908, 22.114], [1.407, 3.995, 15.415], [10.343, 4.243, 16.922], [0.071, 7.91, 22.119], [4.208, 2.656, 22.401], [6.794, 7.9, 23.504], [6.959, 9.522, 19.965], [1.574, 8.213, 18.447], [1.543, 0.91, 23.509], [8.093, 6.144, 23.875], [9.459, 2.654, 22.403], [9.262, 2.448, 20.296], [5.647, 2.653, 23.929], [2.839, 9.661, 23.879], [3.79, 9.046, 14.381], [8.237, 1.005, 18.398], [8.561, 4.422, 19.776], [0.178, 8.113, 16.788], [10.332, 1.068, 19.197], [1.549, 1.977, 19.678], [6.707, 2.512, 13.353], [7.047, 1.026, 20.012], [2.794, 4.408, 21.916], [2.844, 6.16, 23.87], [2.841, 2.663, 23.877], [9.461, 6.154, 22.402], [5.391, 0.675, 15.542], [6.529, 8.769, 14.661], [4.089, 5.943, 20.289], [9.457, 9.657, 22.406], [6.792, 0.9, 23.506], [5.478, 1.007, 18.66], [5.65, 6.154, 23.926], [4.211, 6.157, 22.397], [9.388, 6.196, 20.384], [0.073, 4.405, 22.118], [10.093, 9.765, 20.243], [8.705, 3.555, 12.187], [1.548, 4.407, 23.504], [4.206, 9.657, 22.404], [5.646, 9.653, 23.932], [2.794, 0.914, 21.922], [8.028, 4.213, 13.75], [9.642, 10.16, 14.366], [6.798, 3.132, 19.925], [6.375, 4.589, 14.648], [7.07, 9.142, 17.181], [8.952, 4.215, 15.321], [0.318, 1.001, 14.738], [5.653, 9.242, 13.084], [3.852, 2.931, 15.583], [2.534, 4.525, 17.944], [2.676, 0.817, 17.442], [1.086, 0.854, 16.446], [8.672, 7.53, 11.31], [5.165, 2.617, 14.352], [9.289, 7.808, 18.277], [2.228, 0.004, 12.37], [0.883, 9.141, 15.146], [6.832, 0.766, 16.792], [9.212, 10.007, 12.565], [2.77, 5.226, 15.766], [2.262, 8.575, 13.418], [7.17, 6.793, 16.583], [4.06, 4.596, 13.585], [8.449, 4.309, 17.773], [8.27, 0.443, 15.294], [2.251, 6.753, 14.227], [2.175, 4.924, 11.768], [3.991, 2.912, 20.143]]}, "structure_after_r2SCAN": {"cell_angstrom": [10.5, 10.5, 29.0], "elements": "O O Si O O Si O O O O Si Si O Si O O Si Si Si O Si O O O Si Si O O O O Si Si O O O O Si O O O O O Si O Si Si O Si O O O O Si O O O O O O O O Si O Si Si Si O O Si O O O O O Hf O O O O O O Hf Hf Hf Hf O Hf Hf O O O O O O O Hf O Hf O O O O O O Hf O Hf Hf O O Hf O Hf O O O O O Hf Hf Hf O O Hf O O O Hf O O O Hf Hf O O Hf O O O O Hf Hf O O Ti Ti O O O O O Ti O O O Ti O U O O O U O U U O O O O O O O", "tags": "1001110011011110011100101001010001101000000101000011000101100111111101012112212121111221111122222121122112221122212211111111222211122122121122221111111111111111111111111111", "positions_angstrom": [[0.027, 5.965, 10.482], [4.109, 6.675, 7.194], [1.584, 4.051, 7.717], [5.222, 4.603, 17.465], [6.78, 5.572, 11.078], [0.996, 4.676, 10.588], [2.352, 7.379, 5.441], [8.678, 5.124, 7.334], [3.811, 1.21, 10.372], [8.677, 3.546, 9.409], [1.629, 8.667, 6.162], [7.414, 6.784, 11.962], [4.029, 8.73, 11.923], [1.381, 8.944, 9.273], [4.549, 0.741, 12.967], [1.655, 8.47, 7.788], [7.398, 9.168, 8.25], [3.893, 8.196, 10.411], [8.109, 10.438, 11.198], [4.524, 4.306, 10.827], [3.836, 0.393, 6.019], [2.869, 3.189, 7.249], [3.869, 6.536, 16.128], [0.127, 3.354, 7.553], [7.364, 8.311, 15.697], [7.943, 5.652, 5.97], [7.91, 9.407, 5.15], [10.42, 8.628, 9.836], [6.96, 10.434, 7.33], [2.292, 8.006, 10.256], [5.672, 6.67, 7.614], [6.789, 10.482, 5.709], [5.194, 10.15, 5.469], [1.889, 10.484, 9.246], [0.008, 10.372, 17.299], [5.534, 3.272, 6.376], [10.166, 7.474, 10.968], [0.074, 8.82, 5.674], [6.182, 8.06, 8.31], [6.534, 6.389, 6.283], [7.602, 4.289, 5.098], [2.514, 9.981, 5.767], [3.943, 3.288, 6.02], [4.295, 9.362, 9.385], [9.007, 8.393, 5.876], [3.344, 1.094, 11.943], [3.984, 0.674, 7.625], [2.973, 6.073, 6.188], [8.116, 2.613, 7.001], [3.692, 1.853, 5.265], [8.939, 8.53, 15.317], [1.85, 4.434, 9.253], [9.042, 3.619, 7.849], [3.614, 4.779, 5.366], [7.008, 1.477, 5.065], [4.578, 6.796, 10.199], [8.846, 6.849, 5.323], [6.253, 7.816, 12.277], [8.102, 6.137, 13.273], [8.65, 8.45, 7.474], [5.913, 5.393, 8.582], [3.503, 0.254, 9.107], [8.73, 1.377, 10.785], [9.183, 2.916, 10.819], [3.431, 4.239, 12.046], [5.465, 5.452, 10.158], [0.278, 3.248, 10.863], [6.677, 10.388, 11.957], [7.038, 2.917, 5.835], [7.819, 9.706, 9.734], [1.665, 5.462, 6.939], [3.114, 2.662, 12.36], [0.295, 6.322, 23.739], [0.476, 7.906, 12.318], [1.825, 4.537, 19.606], [7.935, 8.063, 21.73], [5.215, 1.067, 21.925], [1.486, 6.524, 19.922], [7.98, 2.811, 23.684], [3.525, 9.876, 19.98], [0.29, 2.822, 23.744], [5.23, 4.634, 19.379], [3.163, 7.932, 19.418], [6.82, 4.895, 16.402], [6.828, 8.031, 18.75], [0.288, 9.824, 23.745], [6.687, 4.562, 23.312], [-0.045, 7.921, 19.652], [0.12, 2.365, 17.135], [0.516, 6.267, 16.46], [6.594, 2.771, 16.07], [4.909, 7.978, 18.502], [7.935, 4.56, 21.726], [7.98, 9.808, 23.69], [5.214, 4.567, 21.922], [1.437, 8.073, 23.316], [-0.035, 1.07, 21.928], [3.306, 1.209, 19.092], [2.685, 8.078, 21.729], [6.831, 5.976, 19.342], [-0.029, 4.469, 18.847], [7.935, 1.059, 21.732], [5.214, 8.07, 21.924], [1.313, 4.108, 15.245], [10.253, 4.369, 16.758], [-0.037, 8.072, 21.929], [4.099, 2.818, 22.211], [6.686, 8.063, 23.315], [6.881, 9.704, 19.79], [1.483, 8.364, 18.258], [1.435, 1.072, 23.319], [7.984, 6.307, 23.685], [9.35, 2.817, 22.213], [9.134, 2.571, 20.098], [5.538, 2.816, 23.739], [2.731, 9.824, 23.689], [3.62, 9.131, 14.304], [8.117, 1.174, 18.187], [8.465, 4.581, 19.595], [0.105, 8.228, 16.614], [10.239, 1.218, 19.001], [1.446, 2.101, 19.494], [6.558, 2.634, 13.173], [6.964, 1.215, 19.851], [2.686, 4.57, 21.726], [2.736, 6.322, 23.68], [2.733, 2.825, 23.688], [9.352, 6.316, 22.213], [5.29, 0.745, 15.435], [6.419, 8.897, 14.562], [3.989, 6.106, 20.102], [9.348, 9.819, 22.216], [6.684, 1.062, 23.316], [5.381, 1.179, 18.508], [5.542, 6.316, 23.736], [4.103, 6.319, 22.207], [9.293, 6.359, 20.195], [-0.036, 4.567, 21.928], [9.988, 9.922, 20.053], [8.661, 3.662, 12.133], [1.44, 4.57, 23.314], [4.098, 9.82, 22.214], [5.537, 9.815, 23.742], [2.686, 1.076, 21.732], [7.922, 4.363, 13.631], [9.544, 10.274, 14.25], [6.688, 3.293, 19.767], [6.254, 4.721, 14.511], [7.026, 9.249, 17.037], [8.85, 4.312, 15.178], [0.226, 1.126, 14.574], [5.568, 9.376, 12.987], [3.769, 3.012, 15.473], [2.434, 4.68, 17.778], [2.589, 0.931, 17.274], [0.997, 0.985, 16.27], [8.578, 7.524, 11.141], [5.067, 2.729, 14.224], [9.212, 7.951, 18.1], [2.106, 0.089, 12.269], [0.807, 9.267, 14.987], [6.727, 0.866, 16.647], [9.126, 10.024, 12.468], [2.697, 5.311, 15.62], [2.146, 8.648, 13.289], [7.086, 6.894, 16.418], [3.956, 4.699, 13.491], [8.36, 4.437, 17.605], [8.169, 0.575, 15.144], [2.159, 6.845, 14.137], [2.076, 5.029, 11.73], [3.862, 3.083, 19.956]]}, "run_times": ["melt and quench of 2 cells with the learned potential PET-MAD, 64 runs (172 atoms): 2,239 to 7,518 s each on 4 vCPUs (AMD EPYC, Intel Xeon).", "r²SCAN relaxation, 127 runs (172 atoms): 419 to 7,161 s each on 16 vCPUs (AMD EPYC, Intel Xeon).", "HSE06 single point, 3 runs (172 atoms): 728 to 854 s each on 16 vCPUs (AMD EPYC)."]}